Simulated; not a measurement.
{"formula": "C13H14ClN5", "space_group": "P-1", "property": "orbital make-up of the electronic states", "method": {"name": "r²SCAN+rVV10, with Löwdin's projections of the states", "program": "our DFT code", "known_error": "In our tests on 61 crystals, our DFT code and VASP agreed within 0.05 eV on a centre and 1 point on a share nine times in ten, but another choice of orbitals often changes a share by 10 to 60% of itself, and typically moves a centre by 0.1 eV, or by 0.3 for an early metal's d and 0.7 for a metal's p."}, "notes": ["Our DFT code projects the states on free atoms' orbitals, made orthogonal by Löwdin's method, and our own script averages over energy, so counts and shares are approximate.", "A shell's centre is the mean energy of the middle 80% of its filled states, over all its element's atoms, and its marks are the means around their 10% and 90% points. Its count includes its share of the bonds, so a formally empty shell has one too.", "Energies are from the valence-band top, and states are counted down to −12 eV. A shell may have gaps between its marks, so its centre is a mean and needn't be a level. Weight in a distant band can pull a mark far out, and the centre too.", "The shares of the highest filled and the lowest empty state are means over any states that are degenerate with them. Those within 0.3 eV can differ, since a flatter band nearby can outweigh that state.", "The rest of the states lies in shells that aren't named, such as most elements' outer s, or in no orbital, as between the atoms.", "The remaining notes are on the crystal's structure and ground state.", "In a crystal of molecules, the gap in r²SCAN+rVV10 was typically 35 to 45% narrower than by G₀W₀ in our tests."], "caution": "Some of these results are doubtful; see the notes after them.", "values": {"filled_shells": {"C 2p": {"electrons_per_atom": 2.7, "centre_eV": -5.77, "lower_mark_eV": -9.6, "upper_mark_eV": -2.2}, "H 1s": {"electrons_per_atom": 0.7, "centre_eV": -6.17, "lower_mark_eV": -10.0, "upper_mark_eV": -3.3}, "N 2p": {"electrons_per_atom": 3.3, "centre_eV": -4.48, "lower_mark_eV": -9.7, "upper_mark_eV": -0.7}, "Cl 3p": {"electrons_per_atom": 5.1, "centre_eV": -4.08, "lower_mark_eV": -7.6, "upper_mark_eV": -2.5}}, "shares_within_0.3_eV_of_the_valence_band_top_percent": {"N 2p": 50, "C 2p": 38, "H 1s": 8, "Cl 3p": 1, "the rest": 2}, "shares_within_0.3_eV_of_the_conduction_band_bottom_percent": {"C 2p": 50, "N 2p": 44, "H 1s": 1, "the rest": 5}, "shares_of_the_highest_filled_state_percent": {"N 2p": 54, "C 2p": 34, "H 1s": 9, "Cl 3p": 2, "the rest": 3}, "shares_of_the_lowest_empty_state_percent": {"C 2p": 49, "N 2p": 43, "H 1s": 1, "Cl 3p": 1, "the rest": 6}}, "structure": {"cell": {"a": 5.844, "b": 7.854, "c": 13.296, "alpha": 85.87, "beta": 83.64, "gamma": 76.68}, "sites": [["C", "2i", 0.0055, 0.4528, 0.3464], ["C", "2i", 0.0447, 0.0175, 0.6415], ["C", "2i", 0.0673, 0.4529, 0.7393], ["C", "2i", 0.0808, 0.091, 0.1931], ["C", "2i", 0.102, 0.9204, 0.7295], ["C", "2i", 0.1073, 0.5922, 0.188], ["C", "2i", 0.1788, 0.2214, 0.9208], ["C", "2i", 0.1894, 0.9001, 0.3702], ["C", "2i", 0.1973, 0.7228, 0.9179], ["C", "2i", 0.2239, 0.219, 0.0313], ["C", "2i", 0.2483, 0.4117, 0.3558], ["C", "2i", 0.2435, 0.7228, 0.0278], ["C", "2i", 0.3575, 0.9256, 0.2922], ["H", "2i", 0.1193, 0.5895, 0.5965], ["H", "2i", 0.183, 0.0277, 0.5814], ["H", "2i", 0.1934, 0.0873, 0.8982], ["H", "2i", 0.2138, 0.5879, 0.8964], ["H", "2i", 0.2531, 0.422, 0.7505], ["H", "2i", 0.2393, 0.8214, 0.4379], ["H", "2i", 0.2444, 0.3488, 0.0492], ["H", "2i", 0.2627, 0.8524, 0.0461], ["H", "2i", 0.2831, 0.8528, 0.7368], ["H", "2i", 0.3157, 0.2737, 0.875], ["H", "2i", 0.3346, 0.7742, 0.872], ["H", "2i", 0.3873, 0.1246, 0.0442], ["H", "2i", 0.4078, 0.6295, 0.0403], ["H", "2i", 0.456, 0.1309, 0.7015], ["N", "2i", 0.0343, 0.1703, 0.0992], ["N", "2i", 0.0551, 0.6725, 0.0959], ["N", "2i", 0.3082, 0.0187, 0.2061], ["N", "2i", 0.338, 0.5478, 0.2038], ["N", "2i", 0.4062, 0.4571, 0.2878], ["Cl", "2i", 0.3577, 0.2938, 0.4627]], "relaxed_in": "r²SCAN+rVV10", "starting_structure": "a measured one from the Crystallography Open Database"}, "ground_state": {"method": "r²SCAN+rVV10", "program": "our DFT code", "energy_above_hull_meV_per_atom": 270, "magnetic_order": "none"}, "notes_on_the_results": {"notes": ["What a shell has below the lowest energy that is counted, as in the 2s bands of N, O and F, is left out, so its count can be short. That limit may run through a band here, so the marks and centres of H 1s may depend on it.", "The remaining notes are on the crystal's structure and ground state.", "Its volume ends 6% smaller than in the measured structure from which it began. The calculation leaves out thermal and zero-point expansion."]}, "run_times": {"this_property": ["Our DFT code, r²SCAN+rVV10 single point with density of states (66 atoms, 60 k-points, 400-point k-mesh for the density of states): 6.0 min on 16 vCPUs (AMD EPYC)."]}}